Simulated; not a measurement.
{"formula": "Cu3V4O12", "space_group": "Im-3", "property": "optical response and colour of a metal", "method": {"name": "r²SCAN+U (U = 3 eV on Cu and 1 eV on V)", "program": "dft", "known_error": "In our tests on 21 metals, its reflectance near 633 nm missed the measured one by 4 percentage points in the median, but by 19 to 28 in copper, TiN and AuAl₂, and in an earlier test by 38 in VN."}, "notes": ["The spectrum is that of independent particles, without local fields or spin–orbit coupling. The free electrons' damping isn't calculated, but taken as 0.1 eV. The transitions between bands are smeared by 0.1 eV, and their lifetimes, which would smooth peaks and dips, are left out.", "A reflectance is a flat surface's at normal incidence, and the colour is that of its mirror reflection in daylight. They and ε are means over polarisations. The film is free-standing and has that mean ε, and the sunlight is AM1.5G. The sphere is far smaller than the wavelength, and a value for a range is a mean over photon energy.", "These are the figures of the magnetic order that is given, and can change much with that order. The plasma energy and colour can be far off if the moments are false.", "The lowest plasmon is taken as the first energy at which ε₁ rises through zero with an ε₂ under 2, or under 5 if that zero is sharp.", "The remaining notes are on the crystal's structure and ground state.", "r²SCAN+U can choose the wrong magnetic order, or give one to a crystal that really has none."], "caution": "The crystal's structure or ground state is in some doubt; see the notes after the results.", "values": {"unscreened_plasma_energy_of_free_electrons_eV": 1.96, "lowest_plasmon_eV": null, "interband_onset_eV": null, "reflectance_percent": {"450 nm": 36, "550 nm": 36, "633 nm": 35, "650 nm": 33}, "permittivity_at_633_nm": {"ε1": 11, "ε2": 7.4}, "interband_ε2": {"0.5 eV": 30, "0.75 eV": 11, "1 eV": 3.9, "1.25 eV": 2.2, "1.5 eV": 2.9, "2 eV": 8.1, "3 eV": 9.0, "5 eV": 5.0}, "colour_CIELAB": {"L*": 66, "a*": 0, "b*": 0, "C*": 0}, "sunlight_absorbed_by_an_opaque_piece_percent": 67, "daylight_through_a_10_nm_film_percent": 41, "absorption_of_a_small_sphere_in_water_um2_per_um3": {"400 to 700 nm": 13, "700 to 1350 nm": 6.4}, "mean_interband_ε2_from_800_to_2500_nm": 7.9}, "structure": {"cell": {"a": 7.189}, "sites": [["Cu", "6b", 0, 0.5, 0.5], ["V", "8c", 0.25, 0.25, 0.25], ["O", "24g", 0, 0.189, 0.3046]], "relaxed_in": "r²SCAN+U (U = 3 eV on Cu and 1 eV on V)", "starting_structure": "a calculated one from the Materials Project"}, "ground_state": {"method": "r²SCAN+U", "program": "dft", "energy_above_hull_meV_per_atom": 67, "magnetic_order": "ferrimagnetic"}, "notes_on_the_results": {"notes": ["The mean ε₁ first rises through zero at 1.00 eV, but with an ε₂ of 4.3 that is too damped to count as a plasmon. With such a loss a zero counts only if its width is under a fifth of its energy, and this one's width is 0.38 eV. The mean ε has no plasmon up to 24 eV.", "Up to 8 eV, the mean ε₂ of the transitions between bands has a local peak of 10 at 2.8 eV. It is already over 1 at 0.3 eV, the lowest energy that is looked at, so no onset is given.", "Between 0.5 and 5 eV, a small sphere of it in water absorbs with its most prominent peak at 0.92 eV, where its cross-section for each volume is 18 μm² per μm³ and ε is −2.2 + 5.2i. By 5 eV that cross-section has risen further, to 52. The sphere's plasmon needs ε₁ near −3.5 and a small ε₂.", "The remaining notes are on the crystal's structure and ground state.", "The crystal comes out as a metal with its U, which suits insulators: a U favours moments, and an order of charges or orbitals that would open a gap can be missed."]}, "run_times": {"this_property": ["r²SCAN+U single point with independent-particle optics (19 atoms, 8×8×8 k-mesh, 178 bands, k·p interpolation between the k-points, spin-polarised): 29 s on 16 vCPUs (AMD EPYC)."]}}